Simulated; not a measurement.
{"material": "amorphous SiO₂/largely crystalline HfO₂ with an oxide layer of 50% Ba and 50% Th", "family": "dipole layers between amorphous silica and largely crystalline hafnia", "design": {"dopant": "Ba", "codopant": "Th", "share": 50}, "added_cations_1e14_per_cm2": {"Ba": 3.63, "Th": 3.63}, "method": "Learned potentials made this structure. NEP89 quenched the two films, and PET-MAD relaxed them, and then, with every mass set to 25 u, melted the middle of the stack at 5000 K, held it at 3200 K for 4.5 ps, cooled it to 1400 K in 9 ps and then to 100 K, and relaxed it. r²SCAN at 500 eV (PAW, Γ point, dipole correction) then relaxed it for up to 12 steps, towards 0.12 eV/Å. Atoms tagged 0 stayed where the potentials put them, and those tagged 2 moved as one body. The undoped stacks' and crystalline oxides' values were calculated beforehand in the DFT code, with the same PAW files. A threshold shift is the vacuum step of a blank, which is the same stack with a layer of HfO₂, less this stack's.", "check_against_measurements": "This method missed its check: for six elements, differences between mean shifts were 0.32 V off, where 0.25 was allowed and predicting no change gives 0.44. That supports a large change's direction, and not its size. The other quantities are unchecked. No measured shift was compared for Ba. No measured shift was compared for Th.", "limits": "There is no silicon channel, gate metal or fixed charge, and the layer was put at the interface by hand. The potentials have no explicit long-range electrostatics. PET-MAD's energies favour large dipoles more than r²SCAN's do, so it probably exaggerates differences between layers. The slab's free faces can set its gap. The melt's height is fixed by an assumed volume for each oxide, which the added thickness mostly repeats.", "note": "This is one small glass. Its step scatters from glass to glass by 0.6 to 1.2 V, depending on the layer, so only the mean of many is a prediction. A state's shares are as the DFT code divides it among the atoms, and another division would give other shares.", "zero_of_the_shifts": "The blank only adds HfO₂ to HfO₂, which should shift nothing, yet its vacuum step lies 0.26 ± 0.05 V from that of the stack with no layer, for an unknown cause. So the zero of these shifts is unsure by about that much, and those from the blank were mostly more negative than the measured ones.", "threshold_shift_of_all_cells_V": {"mean": -1.018, "standard_error": 0.074, "cells": 128, "mean_from_the_stack_with_no_layer": -0.753}, "r2SCAN": {"vacuum_step_hafnia_less_silica_eV": -1.492, "slab_gap_eV": 3.698, "highest_filled_state_shares": {"O": 0.8, "Si": 0.01, "Hf": 0.01, "Th": 0.15, "Ba": 0.04}, "lowest_empty_state_shares": {"O": 0.4, "Si": 0.0, "Hf": 0.6, "Th": 0.0, "Ba": 0.0}, "threshold_shift_V": -0.148, "largest_force_left_eV_per_angstrom": 0.118, "dopants": {"Ba": {"effective_coordination_number": 5.8, "oxygen_bond_angstrom": 2.778, "share_of_its_oxygens_on_Si": 0.35, "share_of_its_oxygens_on_Hf": 0.74}, "Th": {"effective_coordination_number": 5.26, "oxygen_bond_angstrom": 2.317, "share_of_its_oxygens_on_Si": 0.53, "share_of_its_oxygens_on_Hf": 0.47}}, "Si_O_Si_bridges": 40, "oxygens_on_one_Si": 16, "O_O_bonds": 0}, "HSE06_on_that_structure": {"vacuum_step_hafnia_less_silica_eV": -1.634, "slab_gap_eV": 4.727}, "structure_from_the_learned_potentials": {"cell_angstrom": [10.5, 10.5, 30.0], "elements": "O O Si O Si O Si O O O O Si O Si O O Si O O O O O O Si O O O O Si O O O Si Si Si O O Si O O Si O Si O O Si Si O O Si O Si Si O Si Si O O O O O O O O O O O Si O O Si Si O O Hf Hf O O O Hf Hf O O O O Hf Hf O Hf O Hf Hf O O O O O O O Hf Hf O O O O O O O O O Hf Hf O O O Hf Hf O O Hf O Hf O O O O Hf O Hf Hf O Hf Hf O O O O O Hf O Hf O O O Th O O O O O Ba Ba O O Th O Th O Ba O Th O Ba O", "tags": "00001100111011010101000000110000100001011011001110101111010001100100101011122122111212212221211121221111211112211212122221222111222112221212122111111111111111111111", "positions_angstrom": [[2.664, 7.051, 7.591], [5.564, 3.476, 8.062], [6.219, 0.589, 7.092], [2.446, 10.055, 9.002], [5.364, 4.141, 11.756], [7.265, 10.073, 10.331], [6.163, 3.412, 6.562], [1.375, 8.033, 5.558], [2.818, 6.752, 17.231], [6.73, 6.619, 10.078], [1.396, 0.194, 15.363], [8.824, 4.387, 7.38], [4.838, 3.535, 13.17], [5.501, 10.228, 14.142], [7.292, 1.156, 8.204], [1.249, 5.58, 11.607], [5.41, 6.345, 6.068], [4.09, 7.18, 9.897], [6.736, 7.254, 5.759], [9.727, 0.048, 9.378], [0.376, 8.959, 7.81], [8.032, 5.595, 8.06], [9.531, 3.603, 8.62], [0.558, 3.048, 8.642], [3.46, 4.846, 8.64], [6.916, 9.828, 6.358], [3.986, 0.067, 13.92], [6.624, 10.45, 12.912], [0.179, 8.973, 6.211], [4.008, 6.889, 5.374], [3.392, 2.081, 8.662], [5.607, 4.732, 5.744], [0.636, 4.077, 11.493], [7.649, 8.38, 6.55], [3.836, 6.4, 8.518], [9.908, 4.815, 6.239], [5.872, 1.86, 6.095], [4.534, 4.142, 14.667], [5.21, 6.528, 7.667], [0.853, 9.017, 10.619], [8.302, 3.031, 11.622], [7.77, 8.082, 8.16], [5.39, 7.002, 10.858], [9.337, 6.909, 9.957], [9.162, 8.438, 5.912], [3.307, 0.58, 8.04], [8.006, 6.806, 9.108], [9.502, 4.117, 11.472], [6.919, 3.837, 11.525], [0.934, 4.253, 6.134], [1.179, 3.405, 12.881], [4.21, 3.451, 8.926], [8.201, 0.638, 9.514], [5.644, 8.398, 11.642], [0.713, 9.714, 9.191], [6.995, 9.326, 11.74], [0.987, 2.714, 5.512], [4.551, 3.432, 10.532], [1.383, 4.032, 7.663], [1.86, 5.415, 5.5], [4.829, 0.07, 7.788], [1.074, 3.128, 10.187], [8.361, 1.923, 10.472], [2.594, 0.757, 6.585], [7.766, 3.491, 6.58], [8.481, 2.324, 13.075], [0.278, 0.039, 5.705], [2.464, 6.873, 5.971], [8.253, 8.515, 12.254], [0.528, 1.597, 7.894], [0.34, 9.526, 14.984], [1.073, 1.298, 6.364], [2.433, 2.952, 20.419], [10.159, 5.981, 13.729], [0.742, 6.872, 17.454], [2.399, 8.657, 24.205], [0.928, 8.66, 22.812], [5.633, 3.922, 15.806], [8.899, 8.668, 22.604], [2.401, 1.655, 24.204], [1.832, 8.909, 20.462], [7.816, 6.671, 16.0], [1.272, 8.593, 18.667], [1.253, 10.408, 24.626], [1.383, 6.983, 21.003], [2.4, 5.153, 24.202], [10.317, 3.406, 23.089], [5.194, 3.391, 21.015], [7.654, 5.159, 24.189], [3.698, 6.906, 24.575], [5.063, 6.908, 23.099], [4.128, 1.753, 20.344], [3.697, 10.406, 24.58], [0.648, 5.184, 18.93], [8.306, 5.726, 19.9], [3.285, 5.183, 19.477], [8.9, 1.658, 22.607], [0.655, 5.239, 16.069], [0.932, 5.156, 22.806], [5.061, 10.407, 23.102], [1.75, 5.046, 20.666], [7.011, 5.542, 13.909], [5.192, 0.045, 20.957], [8.458, 4.587, 17.492], [3.645, 8.661, 22.619], [7.012, 8.326, 19.082], [5.572, 7.078, 17.051], [5.494, 6.751, 20.981], [9.409, 7.373, 17.991], [6.175, 8.659, 22.806], [5.064, 3.407, 23.099], [8.086, 1.068, 14.584], [4.225, 5.784, 14.54], [6.177, 1.656, 22.812], [7.282, 0.803, 17.958], [10.318, 6.908, 23.088], [5.98, 6.803, 15.068], [8.95, 6.911, 24.557], [6.507, 10.406, 24.624], [7.652, 8.659, 24.191], [8.903, 5.16, 22.604], [7.583, 6.588, 18.028], [1.253, 3.408, 24.626], [8.948, 10.41, 24.568], [3.649, 1.654, 22.618], [2.515, 0.41, 20.083], [5.719, 8.676, 20.447], [4.456, 2.034, 18.435], [7.655, 1.656, 24.195], [10.315, 10.41, 23.092], [3.697, 3.403, 24.575], [0.869, 1.664, 20.48], [6.599, 4.857, 20.587], [6.177, 5.159, 22.805], [6.508, 3.411, 24.62], [1.256, 6.905, 24.62], [0.04, 3.587, 21.004], [8.948, 3.409, 24.56], [4.268, 6.582, 18.545], [3.649, 5.154, 22.619], [9.366, 4.056, 19.24], [0.931, 1.659, 22.81], [6.509, 6.91, 24.619], [0.198, 10.252, 20.9], [10.213, 7.518, 11.871], [5.946, 5.255, 18.754], [5.627, 8.685, 14.644], [7.608, 3.236, 19.773], [5.029, 5.734, 11.797], [10.46, 2.182, 18.809], [9.244, 9.951, 18.293], [2.26, 3.384, 17.514], [0.716, 8.225, 15.918], [3.03, 3.628, 15.054], [1.751, 5.326, 14.113], [0.531, 9.098, 13.426], [8.685, 4.807, 15.05], [9.312, 10.129, 15.23], [2.011, 0.77, 12.711], [3.952, 8.388, 19.493], [6.594, 2.65, 17.586], [8.327, 2.553, 15.769], [3.244, 9.496, 16.599], [6.221, 0.736, 15.224]]}, "structure_after_r2SCAN": {"cell_angstrom": [10.5, 10.5, 30.0], "elements": "O O Si O Si O Si O O O O Si O Si O O Si O O O O O O Si O O O O Si O O O Si Si Si O O Si O O Si O Si O O Si Si O O Si O Si Si O Si Si O O O O O O O O O O O Si O O Si Si O O Hf Hf O O O Hf Hf O O O O Hf Hf O Hf O Hf Hf O O O O O O O Hf Hf O O O O O O O O O Hf Hf O O O Hf Hf O O Hf O Hf O O O O Hf O Hf Hf O Hf Hf O O O O O Hf O Hf O O O Th O O O O O Ba Ba O O Th O Th O Ba O Th O Ba O", "tags": "00001100111011010101000000110000100001011011001110101111010001100100101011122122111212212221211121221111211112211212122221222111222112221212122111111111111111111111", "positions_angstrom": [[2.664, 7.051, 7.591], [5.564, 3.476, 8.062], [6.219, 0.589, 7.092], [2.446, 10.055, 9.002], [5.372, 4.057, 11.76], [7.234, 10.077, 10.338], [6.163, 3.412, 6.562], [1.375, 8.033, 5.558], [2.758, 6.258, 17.063], [6.729, 6.569, 10.064], [1.386, -0.058, 15.587], [8.824, 4.387, 7.38], [4.794, 3.335, 13.099], [5.539, 9.978, 14.236], [7.292, 1.156, 8.204], [1.248, 5.526, 11.624], [5.41, 6.345, 6.068], [4.091, 7.133, 9.924], [6.736, 7.254, 5.759], [9.72, 0.001, 9.365], [0.376, 8.959, 7.81], [8.032, 5.595, 8.06], [9.531, 3.603, 8.62], [0.558, 3.048, 8.642], [3.46, 4.846, 8.64], [6.916, 9.828, 6.358], [4.007, -0.18, 14.202], [6.551, 10.375, 12.932], [0.179, 8.973, 6.211], [4.008, 6.889, 5.374], [3.392, 2.081, 8.662], [5.607, 4.732, 5.744], [0.616, 4.031, 11.504], [7.649, 8.38, 6.55], [3.836, 6.4, 8.518], [9.908, 4.815, 6.239], [5.872, 1.86, 6.095], [4.447, 3.844, 14.622], [5.21, 6.528, 7.667], [0.85, 8.966, 10.612], [8.31, 2.949, 11.621], [7.77, 8.082, 8.16], [5.401, 6.934, 10.867], [9.327, 6.892, 9.976], [9.162, 8.438, 5.912], [3.307, 0.58, 8.04], [8.007, 6.8, 9.107], [9.48, 4.071, 11.503], [6.91, 3.711, 11.503], [0.934, 4.253, 6.134], [1.108, 3.342, 12.894], [4.21, 3.451, 8.926], [8.205, 0.604, 9.5], [5.675, 8.329, 11.64], [0.723, 9.693, 9.199], [6.993, 9.296, 11.731], [0.987, 2.714, 5.512], [4.544, 3.422, 10.519], [1.383, 4.032, 7.663], [1.86, 5.415, 5.5], [4.829, 0.07, 7.788], [1.063, 3.116, 10.188], [8.426, 1.882, 10.45], [2.594, 0.757, 6.585], [7.766, 3.491, 6.58], [8.506, 2.207, 13.064], [0.278, 0.039, 5.705], [2.464, 6.873, 5.971], [8.304, 8.573, 12.266], [0.528, 1.597, 7.894], [0.418, 9.253, 15.034], [1.073, 1.298, 6.364], [2.375, 2.426, 20.28], [10.141, 5.889, 13.722], [0.695, 6.452, 17.416], [2.32, 8.124, 24.069], [0.849, 8.127, 22.676], [5.42, 3.402, 15.804], [8.82, 8.135, 22.468], [2.321, 1.122, 24.069], [1.786, 8.392, 20.417], [7.843, 6.332, 15.914], [1.254, 8.089, 18.616], [1.174, 9.875, 24.49], [1.342, 6.45, 20.898], [2.32, 4.62, 24.067], [10.237, 2.873, 22.954], [5.129, 2.847, 20.87], [7.574, 4.625, 24.053], [3.618, 6.372, 24.439], [4.983, 6.374, 22.963], [4.062, 1.22, 20.181], [3.617, 9.873, 24.444], [0.597, 4.696, 18.802], [8.248, 5.221, 19.811], [3.228, 4.67, 19.32], [8.82, 1.124, 22.471], [0.531, 4.849, 15.974], [0.852, 4.622, 22.67], [4.981, 9.874, 22.966], [1.708, 4.515, 20.516], [6.949, 5.095, 13.924], [5.102, -0.487, 20.835], [8.424, 4.176, 17.37], [3.566, 8.128, 22.483], [6.988, 7.827, 19.013], [5.558, 6.655, 16.953], [5.421, 6.231, 20.865], [9.373, 6.922, 17.953], [6.096, 8.125, 22.67], [4.984, 2.873, 22.963], [8.136, 0.768, 14.457], [4.242, 5.495, 14.558], [6.098, 1.122, 22.677], [7.149, 0.278, 17.993], [10.239, 6.374, 22.952], [6.026, 6.508, 14.995], [8.871, 6.377, 24.421], [6.428, 9.872, 24.488], [7.573, 8.125, 24.055], [8.824, 4.626, 22.468], [7.553, 6.117, 17.931], [1.173, 2.874, 24.49], [8.869, 9.877, 24.432], [3.57, 1.121, 22.483], [2.453, -0.121, 19.932], [5.672, 8.151, 20.338], [4.343, 1.424, 18.252], [7.575, 1.123, 24.059], [10.235, 9.877, 22.956], [3.618, 2.87, 24.439], [0.805, 1.152, 20.343], [6.518, 4.338, 20.442], [6.098, 4.625, 22.669], [6.429, 2.878, 24.484], [1.176, 6.371, 24.484], [-0.027, 3.066, 20.869], [8.868, 2.876, 24.424], [4.202, 6.076, 18.378], [3.57, 4.62, 22.483], [9.299, 3.574, 19.109], [0.852, 1.125, 22.674], [6.43, 6.376, 24.483], [0.149, 9.736, 20.793], [10.24, 7.479, 11.881], [5.888, 4.777, 18.618], [5.767, 8.407, 14.556], [7.546, 2.747, 19.622], [5.083, 5.667, 11.832], [10.396, 1.68, 18.679], [9.167, 9.502, 18.204], [2.13, 2.815, 17.301], [0.704, 7.885, 15.903], [2.906, 3.366, 14.899], [1.74, 5.265, 14.144], [0.749, 8.922, 13.473], [8.747, 4.474, 14.945], [9.368, 9.852, 15.13], [2.116, 0.794, 13.012], [3.913, 7.866, 19.358], [6.524, 2.105, 17.424], [8.349, 2.169, 15.731], [3.263, 9.248, 16.834], [6.344, 0.423, 15.312]]}, "run_times": ["melt and quench of 2 cells with the learned potential PET-MAD, 64 runs (164 atoms): 2,105 to 6,146 s each on 4 vCPUs (AMD EPYC, Intel Xeon).", "r²SCAN relaxation, 128 runs (164 atoms): 163 to 2,644 s each on 16 vCPUs (AMD EPYC, Intel Xeon).", "HSE06 single point, 4 runs (164 atoms): 470 to 730 s each on 16 vCPUs (AMD EPYC, Intel Xeon)."]}